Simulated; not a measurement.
{"formula": "Ba2YTaO6", "space_group": "C2/m", "property": "electric field gradients and quadrupole couplings", "method": {"name": "r²SCAN", "program": "dft", "known_error": "In our tests on 74 crystals, 83 quadrupole couplings of various elements lay typically 10% from the measured ones, and within 25% four times in five, though small ones can be far off."}, "notes": ["The gradients are for atoms at rest. Vzz is the tensor's principal value of largest size. A coupling is the size of eQVzz/h, for the isotope's tabulated quadrupole moment Q (Stone, IAEA, INDC(NDS)-0833, 2021). A site's number counts its element's sites in the structure's order.", "Spin–orbit coupling is left out, which can move the gradients at and beside Ta. In our tests it moved some heavy elements' by next to nothing, and Bi's in Bi₂Se₃ by over half.", "The remaining notes are on the crystal's structure and ground state.", "In a wide-gap oxide of Ti, V, Nb, Ta, Mo or W, the gap in r²SCAN is typically 0 to 15% below the measured edge of absorption, by our tests."], "caution": "Some of these results are doubtful; see the notes after them.", "values": {"sites": {"Ba": {"Vzz_1e21_V_per_m2": -1.83, "asymmetry": 0.57, "isotope": "137Ba", "quadrupole_coupling_size_MHz": 10.4, "highest_NQR_line_MHz": 5.49}, "Y": {"Vzz_1e21_V_per_m2": 0.46, "asymmetry": 0.98}, "Ta": {"Vzz_1e21_V_per_m2": 0.63, "asymmetry": 0.75, "isotope": "181Ta", "quadrupole_coupling_size_MHz": 48.4, "highest_NQR_line_MHz": 9.76}, "O1": {"Vzz_1e21_V_per_m2": -0.65, "asymmetry": 0.62, "Vzz_axis": "at 16° to its shortest bond (to Ta)", "isotope": "17O", "quadrupole_coupling_size_MHz": 0.403, "highest_NQR_line_MHz": 0.114}, "O2": {"Vzz_1e21_V_per_m2": -0.69, "asymmetry": 0.13, "Vzz_axis": "towards a neighbouring Ta", "isotope": "17O", "quadrupole_coupling_size_MHz": 0.43, "highest_NQR_line_MHz": 0.129}}}, "structure": {"cell": {"a": 10.344, "b": 5.973, "c": 5.989, "beta": 125.33}, "sites": [["Ba", "4i", 0.2498, 0, 0.7489], ["Y", "2a", 0, 0, 0], ["Ta", "2d", 0, 0.5, 0.5], ["O", "4i", 0.2647, 0, 0.2299], ["O", "8j", 0.0178, 0.2641, 0.2829]], "relaxed_in": "r²SCAN", "starting_structure": "a guess, made by putting other elements into another crystal's structure, and relaxing or resizing it with learned potentials"}, "ground_state": {"method": "r²SCAN", "program": "dft", "energy_above_hull_meV_per_atom": 0, "magnetic_order": "none"}, "notes_on_the_results": {"notes": ["By Löwdin's projections, O1's p orbital along the axis of Vzz holds 1.66 electrons, and the two across it 1.67 each on average; O2's p orbital along the axis of Vzz holds 1.66 electrons, and the two across it 1.67 each on average. These counts move charge from anions to cations, so they compare only between sites with like neighbours, and to about 0.03 electron. In our tests an imbalance of under 0.2 electron followed the gradient poorly.", "Where the asymmetry is near 1, Vzz's sign and axis say little."]}, "run_times": {"this_property": ["r²SCAN single point with electric field gradients (10 atoms, 294 k-points): 14 s on 4 vCPUs (AMD EPYC).", "r²SCAN single point (10 atoms, 294 k-points): 13 s on 4 vCPUs (AMD EPYC).", "Together these used 1.8 vCPU-minutes."]}}